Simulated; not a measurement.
{"formula": "Pd6PtZn5", "space_group": "Immm", "property": "electric field gradients and quadrupole couplings", "method": {"name": "r²SCAN", "program": "our DFT code", "known_error": "These runs use's own PAW data, which differ from the ground state's."}, "notes": ["The gradients are for atoms at rest. Vzz is the tensor's principal value of largest size. A coupling is the size of eQVzz/h, for the isotope's tabulated quadrupole moment Q (Stone, IAEA, INDC(NDS)-0833, 2021). A site's number counts its element's sites in the structure's order.", "Spin–orbit coupling is left out, which can move the gradients at and beside Pt. In our tests it moved some heavy elements' by next to nothing, and Bi's in Bi₂Se₃ by over half.", "We haven't compared a gradient at Pt with measurement, so the known error doesn't cover it."], "caution": "Some of these results are doubtful; see the notes after them.", "values": {"sites": {"Pd1": {"Vzz_1e21_V_per_m2": -4.07, "asymmetry": 0.32, "isotope": "105Pd", "quadrupole_coupling_size_MHz": 64.9, "highest_NQR_line_MHz": 19.1}, "Pd2": {"Vzz_1e21_V_per_m2": 4.72, "asymmetry": 0.57, "isotope": "105Pd", "quadrupole_coupling_size_MHz": 75.3, "highest_NQR_line_MHz": 21.4}, "Pt": {"Vzz_1e21_V_per_m2": -4.51, "asymmetry": 0.59, "Vzz_axis": "along b"}, "Zn1": {"Vzz_1e21_V_per_m2": 2.17, "asymmetry": 0.04, "isotope": "67Zn", "quadrupole_coupling_size_MHz": 6.41, "highest_NQR_line_MHz": 1.92}, "Zn2": {"Vzz_1e21_V_per_m2": -1.12, "asymmetry": 0.81, "isotope": "67Zn", "quadrupole_coupling_size_MHz": 3.3, "highest_NQR_line_MHz": 0.9}, "Zn3": {"Vzz_1e21_V_per_m2": 1.67, "asymmetry": 0.91, "isotope": "67Zn", "quadrupole_coupling_size_MHz": 4.92, "highest_NQR_line_MHz": 1.32}}}, "structure": {"cell": {"a": 4.097, "b": 6.91, "c": 12.025}, "sites": [["Pd", "4g", 0, 0.2761, 0], ["Pd", "8l", 0, 0.2315, 0.3297], ["Pt", "2b", 0, 0.5, 0.5], ["Zn", "2c", 0.5, 0.5, 0], ["Zn", "4i", 0, 0, 0.1506], ["Zn", "4j", 0.5, 0, 0.3245]], "relaxed_in": "r²SCAN", "starting_structure": "a calculated one from the Alexandria database"}, "ground_state": {"method": "r²SCAN", "program": "our DFT code", "energy_above_hull_meV_per_atom": 15, "magnetic_order": "none"}, "notes_on_the_results": {"notes": ["By Löwdin's projections in our DFT code, Pt's d orbitals hold 9.28 electrons, and dxy + dx²−y² − (dxz + dyz)/2 − dz² is +0.03, with z along the axis of Vzz. These counts move charge from anions to cations, so they compare only between sites with like neighbours, and to about 0.03 electron. A positive imbalance makes Vzz more positive, but uneven p orbitals, which aren't counted, often outweigh it.", "The gradient at Pd1, Pd2 and Pt is what is left of large parts that cancel. In our repeats of gradients over 0.3 × 10²¹ V/m² that passed our other checks, our DFT code's and VASP's sizes differed by over a quarter at 3 of 36 sites of Pd.", "At Pd1, Pd2, Zn1, Zn2 and Zn3, a coarser mesh of k-points may change the gradient by up to a quarter, or by 0.04 × 10²¹ V/m² where it is small.", "Where the asymmetry is near 1, Vzz's sign and axis say little."]}, "run_times": {"this_property": ["Our DFT code, r²SCAN single point with electric field gradients (12 atoms, 1,080 k-points): 2.7 min on 4 vCPUs (Intel Xeon).", "Our DFT code, r²SCAN single point with electric field gradients on a coarser k-mesh as a check (12 atoms, 480 k-points): 64 s on 4 vCPUs (Intel Xeon).", "Our DFT code, r²SCAN single point (12 atoms, 480 k-points): 43 s on 4 vCPUs (AMD EPYC).", "Together these used 18 vCPU-minutes."]}}